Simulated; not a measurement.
{"formula": "CaP2O6", "space_group": "Cc", "property": "refractive index and optical absorption", "method": {"name": "r²SCAN by independent particles, moved to HSE06's gap, without excitons, local fields, phonons or spin–orbit coupling", "program": "dft", "known_error": "In our tests on 54 crystals with direct gaps over 1.2 eV, it missed the refractive index measured below the gap by 3% on average, while Abbe numbers were about a quarter too high, and absorption near the edge was often only half the measured."}, "notes": ["The onsets share the error of HSE06's gap. In our tests on 19 crystals other than halides to which it gave over 6 eV, HSE06 missed the measured gap, mostly an edge of absorption, by 0.65 eV on average, and was usually too narrow.", "The remaining notes are on the crystal's structure and ground state.", "The gap in r²SCAN is typically 20 to 30% too narrow, by our tests."], "values": {"refractive_index_at_long_wavelengths": 1.58, "electronic_permittivity": 2.5, "refractive_index_at_589_nm": 1.59, "refractive_index_at_589_nm_by_polarisation": {"at 21° from c": 1.58, "at 18° from a": 1.6, "along b": 1.6}, "birefringence_at_long_wavelengths": 0.012, "birefringence_at_589_nm": 0.012, "abbe_number": 82, "onset_of_direct_absorption_at_1_per_μm_eV": 8.24, "onset_above_band_gap_eV": 0.58, "onset_of_direct_absorption_at_10_per_μm_eV": 9.2, "direct_absorption_at_589_nm_per_μm": 0, "efficiency_of_an_ideal_solar_cell_0.5_μm_thick_by_direct_absorption_percent": 0.0}, "measured": ["Measured on Ca(PO3)2 (tetragonal): refractive index 1.588.", "Measured on CaP2O6 (phase not stated): refractive index 1.595 (at 589 nm, in the basal plane, uniaxial form).", "Measured on Ca(PO3)2 (amorphous): refractive index 1.5469 (at 546.06 nm, melt-quenched glass).", "Measured on Ca(PO3)2 (tetragonal): refractive index 1.588 (anisotropic crystal)."], "structure": {"cell": {"a": 9.571, "b": 9.497, "c": 10.398, "beta": 93.37}, "sites": [["Ca", "4a", 0, 0.008, 0], ["Ca", "4a", 0.1739, 0.3197, 0.4835], ["P", "4a", 0.1836, 0.3122, 0.9131], ["P", "4a", 0.3776, 0.0138, 0.5965], ["P", "4a", 0.4126, 0.2676, 0.7495], ["P", "4a", 0.4378, 0.2337, 0.2435], ["O", "4a", 0.0275, 0.1778, 0.3404], ["O", "4a", 0.0656, 0.3578, 0.8064], ["O", "4a", 0.1259, 0.215, 0.0074], ["O", "4a", 0.2446, 0.0808, 0.5447], ["O", "4a", 0.26, 0.4433, 0.9535], ["O", "4a", 0.2839, 0.2179, 0.8285], ["O", "4a", 0.3368, 0.1081, 0.1954], ["O", "4a", 0.3612, 0.3631, 0.6422], ["O", "4a", 0.3682, 0.3155, 0.3442], ["O", "4a", 0.4607, 0.1214, 0.6945], ["O", "4a", 0.4809, 0.0404, 0.0087], ["O", "4a", 0.4937, 0.311, 0.1324]], "relaxed_in": "r²SCAN", "starting_structure": "a measured one from the Crystallography Open Database"}, "ground_state": {"method": "r²SCAN", "program": "dft", "energy_above_hull_meV_per_atom": 0, "magnetic_order": "none"}, "notes_on_the_results": {"notes": ["Every transition is moved up by 1.18 eV, which makes the least direct gap 7.78 eV, as in HSE06. The band gap in HSE06 is 7.66 eV, and without phonons nothing is absorbed between the two.", "The transition across r²SCAN's least direct gap, at Γ, is weak: its Kane energy 2|p|²/m is 0.05 eV, as a mean over polarisations. That is summed over the 2 transitions within about 0.03 eV of the lowest. The first transition at that point whose mean Kane energy is 1 eV or more lies 1.14 eV higher.", "Direct absorption that is under 1 per μm, but can still matter in a thick piece, begins at the least direct gap of 7.78 eV.", "Some polarisation reaches 1 per μm at 8.18 eV, and at 8.47 eV all of them do, a spread of 0.29 eV. The first polarisation lies along a and the last along c, 86° apart.", "Up to 15 eV, the mean ε₂, smoothed, has a peak of 3.4 at 11.2 eV."]}, "run_times": {"this_property": ["HSE06 single point with band energies (36 atoms, 16 k-points, bands at 3 k-points): 38 s on 16 vCPUs (AMD EPYC).", "r²SCAN single point with independent-particle optics, 2 runs (36 atoms, 36 k-points): 24 s (1 k-point for the optics, 98 empty bands) and 5.9 min (137 empty bands) on 16 vCPUs (AMD EPYC).", "Together these used 1.9 vCPU-hours."]}}